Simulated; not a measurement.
{"formula": "ScNiAl", "space_group": "Pnma", "property": "Bader charges", "method": {"name": "r²SCAN, with Bader's analysis of the density", "program": "our DFT code", "known_error": "In our tests on over 100 crystals, our DFT code's and VASP's mean charges of an element differed by 0.01 e in the median, and by about 0.3 e at most, in perchlorates, where our DFT code's match a calculation with all the electrons."}, "notes": ["A Bader charge is not an oxidation state: in a salt it's usually smaller, and in an alloy it also counts how the atoms share the space.", "Our own script averages the atoms' charges, and gives any maximum of the density on a bond between two like atoms of a non-metal or metalloid to those atoms.", "Electrons between the atoms, as in an electride, count as an atom's unless the density has a maximum there."], "structure": {"cell": {"a": 6.268, "b": 4.122, "c": 7.321}, "sites": [["Sc", "4c", 0.0317, 0.25, 0.177], ["Ni", "4c", 0.2625, 0.25, 0.8786], ["Al", "4c", 0.1439, 0.25, 0.5592]], "relaxed_in": "r²SCAN", "starting_structure": "a calculated one from the Open Quantum Materials Database"}, "values": {"mean_charges_e": {"Sc": 1.51, "Ni": -2.57, "Al": 1.06}, "mean_basin_volumes_Å3": {"Sc": 11.3, "Ni": 25.0, "Al": 11.0}}, "ground_state": {"method": "r²SCAN", "program": "our DFT code", "energy_above_hull_meV_per_atom": 0, "magnetic_order": "none"}, "run_times": {"this_property": ["Our DFT code, r²SCAN single point with Bader charges (12 atoms, 450 k-points): 49 s on 4 vCPUs (AMD EPYC)."]}}